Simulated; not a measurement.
{"formula": "LiRuGa2", "space_group": "Fm-3m", "property": "Bader charges", "method": {"name": "r²SCAN, with Bader's analysis of the density", "program": "our DFT code", "known_error": "In our tests on over 100 crystals, our DFT code's and VASP's mean charges of an element differed by 0.01 e in the median, and by about 0.3 e at most, in perchlorates, where our DFT code's match a calculation with all the electrons."}, "notes": ["A Bader charge is not an oxidation state: in a salt it's usually smaller, and in an alloy it also counts how the atoms share the space.", "Our own script averages the atoms' charges, and gives any maximum of the density on a bond between two like atoms of a non-metal or metalloid to those atoms.", "Electrons between the atoms, as in an electride, count as an atom's unless the density has a maximum there.", "The remaining notes are on the crystal's structure and ground state.", "A real form can lie above another if it is made at high pressure or temperature. DFT can also misrank two forms, as r²SCAN puts rutile above anatase, and hcp Co above bcc."], "values": {"mean_charges_e": {"Li": 0.85, "Ru": -1.11, "Ga": 0.13}, "mean_basin_volumes_Å3": {"Li": 3.0, "Ru": 20.6, "Ga": 15.2}}, "structure": {"cell": {"a": 6.001}, "sites": [["Li", "4a", 0, 0, 0], ["Ru", "4b", 0.5, 0.5, 0.5], ["Ga", "8c", 0.25, 0.25, 0.25]], "relaxed_in": "r²SCAN", "starting_structure": "a measured one from the Crystallography Open Database"}, "ground_state": {"method": "r²SCAN", "program": "our DFT code", "energy_above_hull_meV_per_atom": 50, "magnetic_order": "none"}, "notes_on_the_results": {"notes": ["The remaining notes are on the crystal's structure and ground state.", "The crystal lies 50 meV per atom above another structure of this formula, one from OQMD in space group P4/mmm."]}, "run_times": {"this_property": ["Our DFT code, r²SCAN single point with Bader charges (4 atoms, 16×16×16 k-mesh): 9 s on 4 vCPUs (AMD EPYC)."]}}